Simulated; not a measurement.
{"formula": "Rh2Pt9Ag", "space_group": "P4/mmm", "property": "electric field gradients and quadrupole couplings", "method": {"name": "r²SCAN", "program": "dft", "known_error": "These runs use the DFT code's usual PAW data, as the ground state did."}, "notes": ["The gradients are for atoms at rest. Vzz is the tensor's principal value of largest size. A site's number counts its element's sites in the structure's order.", "Spin–orbit coupling is left out, which can move the gradients at and beside Pt. In our tests it moved some heavy elements' by next to nothing, and Bi's in Bi₂Se₃ by over half.", "The gradients are those of the magnetic state, whose order, uneven filling of the orbitals or slight distortion can give a site a gradient or an asymmetry that the structure's symmetry forbids. Where it makes a site's atoms differ, the largest is given.", "The remaining notes are on the crystal's structure and ground state.", "The magnetic orders were compared without spin–orbit coupling, which is strong on Rh, and can change which is lowest.", "r²SCAN can give a metal moments that are too large, or that the real one lacks, and can choose the wrong order."], "caution": "Some of these results are doubtful; see the notes after them.", "values": {"sites": {"Rh": {"Vzz_1e21_V_per_m2": -0.08, "asymmetry": 0.0}, "Pt1": {"Vzz_1e21_V_per_m2": 3.61, "asymmetry": 0.0, "Vzz_axis": "along c"}, "Pt2": {"Vzz_1e21_V_per_m2": -0.97, "asymmetry": 0.53, "Vzz_axis": "at right angles to c"}, "Pt3": {"Vzz_1e21_V_per_m2": -2.33, "asymmetry": 0.0, "Vzz_axis": "along c"}, "Pt4": {"Vzz_1e21_V_per_m2": -0.5, "asymmetry": 0.7, "Vzz_axis": "at right angles to c"}, "Ag": {"Vzz_1e21_V_per_m2": 1.52, "asymmetry": 0.0}}}, "structure": {"cell": {"a": 3.928, "c": 11.799}, "sites": [["Rh", "2g", 0, 0, 0.3369], ["Pt", "1c", 0.5, 0.5, 0], ["Pt", "2e", 0, 0.5, 0.5], ["Pt", "2h", 0.5, 0.5, 0.3345], ["Pt", "4i", 0, 0.5, 0.1712], ["Ag", "1a", 0, 0, 0]], "relaxed_in": "r²SCAN", "starting_structure": "a calculated one from the Alexandria database"}, "ground_state": {"method": "r²SCAN", "program": "dft", "energy_above_hull_meV_per_atom": 25, "magnetic_order": "antiferromagnetic"}, "notes_on_the_results": {"notes": ["At Pt2, a coarser mesh of k-points changes the gradient by 16%.", "At Pt4, a coarser mesh of k-points changes the gradient by 10%.", "By Löwdin's projections in the DFT code, Pt1's d orbitals hold 9.04 electrons, and dxy + dx²−y² − (dxz + dyz)/2 − dz² is +0.15, with z along the axis of Vzz; Pt2's d orbitals hold 8.90 electrons, and dxy + dx²−y² − (dxz + dyz)/2 − dz² is −0.01, with z along the axis of Vzz; Pt3's d orbitals hold 8.91 electrons, and dxy + dx²−y² − (dxz + dyz)/2 − dz² is −0.01, with z along the axis of Vzz. These counts move charge from anions to cations, so they compare only between sites with like neighbours, and to about 0.03 electron. A positive imbalance makes Vzz more positive, but uneven p orbitals, which aren't counted, often outweigh it.", "The gradient at Pt1, Pt2, Pt3 and Pt4 is what is left of large parts that cancel.", "At Rh and Ag, a coarser mesh of k-points may change the gradient by up to a quarter, or by 0.04 × 10²¹ V/m² where it is small.", "We haven't compared a gradient at Pt1, Pt2, Pt3 and Pt4 with measurement, so the known error doesn't cover it.", "The remaining notes are on the crystal's structure and ground state.", "Spin–orbit coupling takes the ground state's largest spin moment from 0.76 to 0.49 μB."]}, "run_times": {"this_property": ["r²SCAN single point with electric field gradients (24 atoms, 512 k-points, spin-polarised): 2.6 min on 16 vCPUs (Intel Xeon).", "r²SCAN single point with electric field gradients on a coarser k-mesh as a check (24 atoms, 324 k-points, spin-polarised): 80 s on 16 vCPUs (Intel Xeon).", "r²SCAN single point (24 atoms, 324 k-points, spin-polarised): 2.0 min on 16 vCPUs (Intel Xeon).", "Together these used 96 vCPU-minutes."]}}